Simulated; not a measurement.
{"formula": "Ba2OTe", "space_group": "Cmcm", "property": "electric field gradients and quadrupole couplings", "method": {"name": "r²SCAN+rVV10", "program": "dft", "known_error": "In our tests on 74 crystals, 83 quadrupole couplings of various elements lay typically 10% from the measured ones, and within 25% four times in five, though small ones can be far off."}, "notes": ["The gradients are for atoms at rest. Vzz is the tensor's principal value of largest size. A coupling is the size of eQVzz/h, for the isotope's tabulated quadrupole moment Q (Stone, IAEA, INDC(NDS)-0833, 2021). A site's number counts its element's sites in the structure's order.", "Spin–orbit coupling is left out, which can move the gradients at and beside Te. In our tests it moved some heavy elements' by next to nothing, and Bi's in Bi₂Se₃ by over half.", "The remaining notes are on the crystal's structure and ground state.", "The gap in r²SCAN+rVV10 is typically 20 to 30% too narrow, by our tests."], "caution": "Some of these results are doubtful; see the notes after them.", "values": {"sites": {"Ba1": {"Vzz_1e21_V_per_m2": -27.8, "asymmetry": 0.26, "isotope": "137Ba", "quadrupole_coupling_size_MHz": 159, "highest_NQR_line_MHz": 80.3}, "Ba2": {"Vzz_1e21_V_per_m2": -24.0, "asymmetry": 0.65, "isotope": "137Ba", "quadrupole_coupling_size_MHz": 137, "highest_NQR_line_MHz": 73.1}, "O": {"Vzz_1e21_V_per_m2": 1.03, "asymmetry": 0.72, "Vzz_axis": "along a", "isotope": "17O", "quadrupole_coupling_size_MHz": 0.636, "highest_NQR_line_MHz": 0.176}, "Te": {"Vzz_1e21_V_per_m2": -9.17, "asymmetry": 0.85}}}, "structure": {"cell": {"a": 4.503, "b": 15.529, "c": 7.578}, "sites": [["Ba", "4a", 0, 0, 0], ["Ba", "4c", 0, 0.3102, 0.25], ["O", "4c", 0, 0.8896, 0.25], ["Te", "4c", 0, 0.6281, 0.25]], "relaxed_in": "r²SCAN+rVV10", "starting_structure": "a calculated one from the Open Quantum Materials Database"}, "ground_state": {"method": "r²SCAN+rVV10", "program": "dft", "energy_above_hull_meV_per_atom": 92, "magnetic_order": "none"}, "notes_on_the_results": {"notes": ["By Löwdin's projections, O's p orbital along the axis of Vzz holds 1.64 electrons, and the two across it 1.67 each on average. These counts move charge from anions to cations, so they compare only between sites with like neighbours, and to about 0.03 electron. In our tests an imbalance of under 0.2 electron followed the gradient poorly.", "Where the asymmetry is near 1, Vzz's sign and axis say little.", "The remaining notes are on the crystal's structure and ground state.", "The crystal's relaxation began in space group Cmc2_1 with 8 atoms in the primitive cell, and ended within 0.03 Å of the higher symmetry of space group Cmcm.", "The crystal lies 92 meV per atom above another structure of this formula, a measured one (COD 1562112) in space group P4/nmm."]}, "run_times": {"this_property": ["r²SCAN+rVV10 single point with electric field gradients (8 atoms, 160 k-points): 22 s on 4 vCPUs (AMD EPYC).", "r²SCAN+rVV10 single point (8 atoms, 160 k-points): 25 s on 4 vCPUs (AMD EPYC).", "Together these used 3.1 vCPU-minutes."]}}